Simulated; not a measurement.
{"material": "amorphous Si₀.₈Al₀.₂O₀.₇₆N₀.₇₆ on GaN", "family": "amorphous insulators on GaN and silicon carbide", "design": {"channel": "GaN", "host": "Si", "guest": "Al", "share": 0.2, "nitrogen": 0.5}, "what": "one periodic stack of amorphous Si₀.₈Al₀.₂O₀.₇₆N₀.₇₆ and GaN(0001), with two interfaces", "formula": "Al11Ga120H18N165O46Si44", "method": "Quenched from the melt with the learned potential PET-MAD, and partly relaxed in r²SCAN with the channel's inner planes held. The barriers use this stack's line-up, HSE06 edges for the channel, and dielectric-dependent PBE0 edges for the vibrating glass. The channel is two mirrored halves, whose backs are capped with hydrogen and face each other across a gap.", "check_against_measurements": {"summary": "Barriers for holes were compared with 18 photoemission values from three groups, mostly of simple oxides on GaN. A change of insulator within one group's values was 0.63 eV off, against 1.03 eV for predicting no change, but among the metal oxides alone it was hardly better than predicting no change. Barriers for electrons failed the same check (1.6 eV off, no better than no change), and oxynitrides, the interface's own dipole and the other properties are unchecked.", "properties": {"barrier for holes": {"bar": "missed, with an error in a change of 0.63 eV, where 0.5 was allowed and predicting no change gives 1.03", "least_change_taken_as_resolved": "0.65 eV"}}, "failed": {"barrier for electrons": "an error in a change of 1.63 eV, against a bar of 0.50 and 1.60 for predicting no change"}}, "known_limit": "Against 12 measured cases on GaN and SiC, ten of this method's conduction edges were within about 0.8 eV, as often high as low. MgO's was about 3 eV too low, and that of an oxide of Al and Ti 1.5 eV too high. So a change in the barrier for electrons between insulators was no better than predicting none.", "caveats": ["By our own rule, a cell is partly crystallised if its cations' strongest Bragg peak is over half a perfect crystal's. Glassy ones have 0.15 to 0.4 of it, and some lie between.", "The hybrid's gaps of these glasses can miss those of real films by about 2 eV either way. Silica's is 9.9 eV against a measured 8.9 (Afanas'ev and Stesmans, 2000), and MgO's barriers on GaN are 2.3 eV for holes and 0.1 for electrons, against a measured 1.2 and 2.8 (Supardan and colleagues, 2019)."], "against_photoemission": "This very pair wasn't compared. In the check's SiO₂ on GaN, the barrier for holes is within 0.1 eV of the median of 2 series of measurements (whose values span 1.2 eV). In the check's Si₃N₄ on GaN, the barrier for holes is 0.53 eV above one group's measured value. Nitrogen moves the valence edge, and this design may miss by another amount.", "quench_ps": 13.8, "partly_crystallised": false, "strongest_bragg_peak_of_the_cations": 0.225, "barriers_ev": {"electrons": 3.072, "holes": -0.113}, "r2scan_gap_at_one_k_point_ev": 0.783, "largest_force_left_ev_angstrom": 0.057, "structure_from_learned_potential": {"lattice_angstrom": [[9.567, 5.524, 0.0], [-9.567, 5.524, 0.0], [0.0, 0.0, 48.392]], "sites_fractional": [["Ga", 0.0035, 0.5081, 0.5777], ["Ga", 0.1715, 0.8378, 0.5817], ["Ga", 0.9869, 0.9953, 0.581], ["Ga", 0.1605, 0.336, 0.5779], ["Ga", 0.3338, 0.666, 0.5798], ["Ga", 0.3379, 0.1801, 0.5818], ["Ga", 0.4979, 0.5044, 0.5792], ["Ga", 0.6711, 0.8358, 0.5723], ["Ga", 0.5049, 0.9943, 0.5813], ["Ga", 0.6723, 0.3349, 0.5814], ["Ga", 0.8313, 0.6635, 0.5818], ["Ga", 0.8325, 0.1716, 0.5777], ["N", 0.1739, 0.6748, 0.5656], ["N", 0.34, 0.0088, 0.57], ["N", 0.1628, 0.1649, 0.5685], ["N", 0.3298, 0.5007, 0.565], ["N", 0.4982, 0.8286, 0.5653], ["N", 0.5058, 0.3387, 0.5676], ["N", 0.6689, 0.6676, 0.5662], ["N", 0.831, 0.0067, 0.5632], ["N", 0.662, 0.1652, 0.567], ["N", 0.8326, 0.5012, 0.5662], ["N", 1.0, 0.8321, 0.5688], ["N", 0.9953, 0.337, 0.5648], ["Ga", 0.168, 0.668, 0.5259], ["Ga", 0.3342, 0.0013, 0.5275], ["Ga", 0.1664, 0.1662, 0.5269], ["Ga", 0.3329, 0.5007, 0.5255], ["Ga", 0.4978, 0.8325, 0.525], ["Ga", 0.5011, 0.3335, 0.5267], ["Ga", 0.6672, 0.6649, 0.5254], ["Ga", 0.8347, 0.0022, 0.524], ["Ga", 0.6657, 0.1667, 0.5263], ["Ga", 0.8328, 0.4999, 0.5262], ["Ga", 0.0001, 0.8324, 0.5273], ["Ga", 0.9995, 0.3341, 0.5251], ["N", 0.0, 0.5, 0.5129], ["N", 0.1667, 0.8333, 0.5129], ["N", 0.0, 0.0, 0.5129], ["N", 0.1667, 0.3333, 0.5129], ["N", 0.3333, 0.6667, 0.5129], ["N", 0.3333, 0.1667, 0.5129], ["N", 0.5, 0.5, 0.5129], ["N", 0.6667, 0.8333, 0.5129], ["N", 0.5, 0.0, 0.5129], ["N", 0.6667, 0.3333, 0.5129], ["N", 0.8333, 0.6667, 0.5129], ["N", 0.8333, 0.1667, 0.5129], ["Ga", 0.0, 0.5, 0.4725], ["Ga", 0.1667, 0.8333, 0.4725], ["Ga", 0.0, 0.0, 0.4725], ["Ga", 0.1667, 0.3333, 0.4725], ["Ga", 0.3333, 0.6667, 0.4725], ["Ga", 0.3333, 0.1667, 0.4725], ["Ga", 0.5, 0.5, 0.4725], ["Ga", 0.6667, 0.8333, 0.4725], ["Ga", 0.5, 0.0, 0.4725], ["Ga", 0.6667, 0.3333, 0.4725], ["Ga", 0.8333, 0.6667, 0.4725], ["Ga", 0.8333, 0.1667, 0.4725], ["N", 0.1667, 0.6667, 0.4592], ["N", 0.3333, 1.0, 0.4592], ["N", 0.1667, 0.1667, 0.4592], ["N", 0.3333, 0.5, 0.4592], ["N", 0.5, 0.8333, 0.4592], ["N", 0.5, 0.3333, 0.4592], ["N", 0.6667, 0.6667, 0.4592], ["N", 0.8333, 1.0, 0.4592], ["N", 0.6667, 0.1667, 0.4592], ["N", 0.8333, 0.5, 0.4592], ["N", 0.0, 0.8333, 0.4592], ["N", 1.0, 0.3333, 0.4592], ["Ga", 0.1667, 0.6667, 0.4188], ["Ga", 0.3333, 1.0, 0.4188], ["Ga", 0.1667, 0.1667, 0.4188], ["Ga", 0.3333, 0.5, 0.4188], ["Ga", 0.5, 0.8333, 0.4188], ["Ga", 0.5, 0.3333, 0.4188], ["Ga", 0.6667, 0.6667, 0.4188], ["Ga", 0.8333, 1.0, 0.4188], ["Ga", 0.6667, 0.1667, 0.4188], ["Ga", 0.8333, 0.5, 0.4188], ["Ga", 0.0, 0.8333, 0.4188], ["Ga", 1.0, 0.3333, 0.4188], ["N", 0.0, 0.5, 0.4056], ["N", 0.1667, 0.8333, 0.4056], ["N", 0.0, 0.0, 0.4056], ["N", 0.1667, 0.3333, 0.4056], ["N", 0.3333, 0.6667, 0.4056], ["N", 0.3333, 0.1667, 0.4056], ["N", 0.5, 0.5, 0.4056], ["N", 0.6667, 0.8333, 0.4056], ["N", 0.5, 0.0, 0.4056], ["N", 0.6667, 0.3333, 0.4056], ["N", 0.8333, 0.6667, 0.4056], ["N", 0.8333, 0.1667, 0.4056], ["Ga", 0.0, 0.5, 0.3651], ["Ga", 0.1667, 0.8333, 0.3651], ["Ga", 0.0, 0.0, 0.3651], ["Ga", 0.1667, 0.3333, 0.3651], ["Ga", 0.3333, 0.6667, 0.3651], ["Ga", 0.3333, 0.1667, 0.3651], ["Ga", 0.5, 0.5, 0.3651], ["Ga", 0.6667, 0.8333, 0.3651], ["Ga", 0.5, 0.0, 0.3651], ["Ga", 0.6667, 0.3333, 0.3651], ["Ga", 0.8333, 0.6667, 0.3651], ["Ga", 0.8333, 0.1667, 0.3651], ["N", 0.1667, 0.6667, 0.3519], ["N", 0.3333, 1.0, 0.3519], ["N", 0.1667, 0.1667, 0.3519], ["N", 0.3333, 0.5, 0.3519], ["N", 0.5, 0.8333, 0.3519], ["N", 0.5, 0.3333, 0.3519], ["N", 0.6667, 0.6667, 0.3519], ["N", 0.8333, 1.0, 0.3519], ["N", 0.6667, 0.1667, 0.3519], ["N", 0.8333, 0.5, 0.3519], ["N", 0.0, 0.8333, 0.3519], ["N", 1.0, 0.3333, 0.3519], ["H", 0.3333, 1.0, 0.3308], ["H", 0.1667, 0.1667, 0.3308], ["H", 0.3333, 0.5, 0.3308], ["H", 0.5, 0.8333, 0.3308], ["H", 0.6667, 0.6667, 0.3308], ["H", 0.6667, 0.1667, 0.3308], ["H", 0.8333, 0.5, 0.3308], ["H", 0.0, 0.8333, 0.3308], ["H", 1.0, 0.3333, 0.3308], ["Ga", 0.005, 0.499, 0.9952], ["Ga", 0.1526, 0.8267, 0.9944], ["Ga", 0.9987, 0.9932, 0.0031], ["Ga", 0.1667, 0.3305, 0.0011], ["Ga", 0.3473, 0.6665, 0.9999], ["Ga", 0.333, 0.1641, 0.9987], ["Ga", 0.5021, 0.4938, 0.0015], ["Ga", 0.662, 0.8202, 0.0053], ["Ga", 0.5001, 0.0027, 0.0065], ["Ga", 0.6655, 0.33, 0.0017], ["Ga", 0.8268, 0.6629, 0.0001], ["Ga", 0.8427, 0.1649, 0.9969], ["N", 0.1741, 0.6691, 0.0096], ["N", 0.3262, 0.9932, 0.0108], ["N", 0.1658, 0.1634, 0.0138], ["N", 0.3337, 0.4965, 0.013], ["N", 0.4989, 0.8372, 0.0153], ["N", 0.4956, 0.3254, 0.0149], ["N", 0.6652, 0.6547, 0.0174], ["N", 0.8302, 0.9943, 0.0125], ["N", 0.6748, 0.1641, 0.0127], ["N", 0.8371, 0.4981, 0.0114], ["N", 0.9978, 0.8263, 0.014], ["N", 0.0014, 0.3336, 0.0123], ["Ga", 0.1671, 0.6673, 0.0517], ["Ga", 0.3295, 0.9986, 0.0533], ["Ga", 0.1675, 0.167, 0.054], ["Ga", 0.3338, 0.4998, 0.0539], ["Ga", 0.4988, 0.8324, 0.0554], ["Ga", 0.4991, 0.3325, 0.0543], ["Ga", 0.667, 0.6641, 0.0558], ["Ga", 0.8335, 0.0007, 0.0538], ["Ga", 0.6699, 0.1679, 0.0541], ["Ga", 0.835, 0.5008, 0.0527], ["Ga", 0.9999, 0.8314, 0.0539], ["Ga", 0.0003, 0.3346, 0.0529], ["N", 0.0, 0.5, 0.0669], ["N", 0.1667, 0.8333, 0.0669], ["N", 0.0, 0.0, 0.0669], ["N", 0.1667, 0.3333, 0.0669], ["N", 0.3333, 0.6667, 0.0669], ["N", 0.3333, 0.1667, 0.0669], ["N", 0.5, 0.5, 0.0669], ["N", 0.6667, 0.8333, 0.0669], ["N", 0.5, 0.0, 0.0669], ["N", 0.6667, 0.3333, 0.0669], ["N", 0.8333, 0.6667, 0.0669], ["N", 0.8333, 0.1667, 0.0669], ["Ga", 0.0, 0.5, 0.1073], ["Ga", 0.1667, 0.8333, 0.1073], ["Ga", 0.0, 0.0, 0.1073], ["Ga", 0.1667, 0.3333, 0.1073], ["Ga", 0.3333, 0.6667, 0.1073], ["Ga", 0.3333, 0.1667, 0.1073], ["Ga", 0.5, 0.5, 0.1073], ["Ga", 0.6667, 0.8333, 0.1073], ["Ga", 0.5, 0.0, 0.1073], ["Ga", 0.6667, 0.3333, 0.1073], ["Ga", 0.8333, 0.6667, 0.1073], ["Ga", 0.8333, 0.1667, 0.1073], ["N", 0.1667, 0.6667, 0.1206], ["N", 0.3333, 1.0, 0.1206], ["N", 0.1667, 0.1667, 0.1206], ["N", 0.3333, 0.5, 0.1206], ["N", 0.5, 0.8333, 0.1206], ["N", 0.5, 0.3333, 0.1206], ["N", 0.6667, 0.6667, 0.1206], ["N", 0.8333, 1.0, 0.1206], ["N", 0.6667, 0.1667, 0.1206], ["N", 0.8333, 0.5, 0.1206], ["N", 0.0, 0.8333, 0.1206], ["N", 1.0, 0.3333, 0.1206], ["Ga", 0.1667, 0.6667, 0.161], ["Ga", 0.3333, 1.0, 0.161], ["Ga", 0.1667, 0.1667, 0.161], ["Ga", 0.3333, 0.5, 0.161], ["Ga", 0.5, 0.8333, 0.161], ["Ga", 0.5, 0.3333, 0.161], ["Ga", 0.6667, 0.6667, 0.161], ["Ga", 0.8333, 1.0, 0.161], ["Ga", 0.6667, 0.1667, 0.161], ["Ga", 0.8333, 0.5, 0.161], ["Ga", 0.0, 0.8333, 0.161], ["Ga", 1.0, 0.3333, 0.161], ["N", 0.0, 0.5, 0.1742], ["N", 0.1667, 0.8333, 0.1742], ["N", 0.0, 0.0, 0.1742], ["N", 0.1667, 0.3333, 0.1742], ["N", 0.3333, 0.6667, 0.1742], ["N", 0.3333, 0.1667, 0.1742], ["N", 0.5, 0.5, 0.1742], ["N", 0.6667, 0.8333, 0.1742], ["N", 0.5, 0.0, 0.1742], ["N", 0.6667, 0.3333, 0.1742], ["N", 0.8333, 0.6667, 0.1742], ["N", 0.8333, 0.1667, 0.1742], ["Ga", 0.0, 0.5, 0.2147], ["Ga", 0.1667, 0.8333, 0.2147], ["Ga", 0.0, 0.0, 0.2147], ["Ga", 0.1667, 0.3333, 0.2147], ["Ga", 0.3333, 0.6667, 0.2147], ["Ga", 0.3333, 0.1667, 0.2147], ["Ga", 0.5, 0.5, 0.2147], ["Ga", 0.6667, 0.8333, 0.2147], ["Ga", 0.5, 0.0, 0.2147], ["Ga", 0.6667, 0.3333, 0.2147], ["Ga", 0.8333, 0.6667, 0.2147], ["Ga", 0.8333, 0.1667, 0.2147], ["N", 0.1667, 0.6667, 0.2279], ["N", 0.3333, 1.0, 0.2279], ["N", 0.1667, 0.1667, 0.2279], ["N", 0.3333, 0.5, 0.2279], ["N", 0.5, 0.8333, 0.2279], ["N", 0.5, 0.3333, 0.2279], ["N", 0.6667, 0.6667, 0.2279], ["N", 0.8333, 1.0, 0.2279], ["N", 0.6667, 0.1667, 0.2279], ["N", 0.8333, 0.5, 0.2279], ["N", 0.0, 0.8333, 0.2279], ["N", 1.0, 0.3333, 0.2279], ["H", 0.3333, 1.0, 0.249], ["H", 0.1667, 0.1667, 0.249], ["H", 0.3333, 0.5, 0.249], ["H", 0.5, 0.8333, 0.249], ["H", 0.6667, 0.6667, 0.249], ["H", 0.6667, 0.1667, 0.249], ["H", 0.8333, 0.5, 0.249], ["H", 0.0, 0.8333, 0.249], ["H", 1.0, 0.3333, 0.249], ["N", 0.4565, 0.5027, 0.6161], ["Si", 0.5139, 0.0557, 0.6782], ["Al", 0.8883, 0.0455, 0.8372], ["N", 0.771, 0.5717, 0.834], ["Al", 0.7409, 0.7847, 0.6738], ["O", 0.7324, 0.0599, 0.7904], ["N", 0.374, 0.4056, 0.9116], ["O", 0.0404, 0.8455, 0.8342], ["N", 0.3179, 0.1228, 0.7985], ["O", 0.8034, 0.3914, 0.9213], ["O", 0.0769, 0.9918, 0.7173], ["N", 0.9856, 0.2792, 0.778], ["N", 0.3309, 0.6237, 0.8917], ["Si", 0.0918, 0.5523, 0.7301], ["Si", 0.3657, 0.4822, 0.8825], ["N", 0.8355, 0.1692, 0.6181], ["Si", 0.9391, 0.8205, 0.945], ["O", 0.4287, 0.1127, 0.6618], ["Si", 0.1697, 0.6704, 0.6296], ["Si", 0.9696, 0.4483, 0.9252], ["Si", 0.7378, 0.4865, 0.6382], ["O", 0.2051, 0.3095, 0.9625], ["Si", 0.8642, 0.7496, 0.8285], ["O", 0.7944, 0.3284, 0.8061], ["O", 0.7171, 0.2363, 0.7545], ["N", 0.4143, 0.8741, 0.6742], ["O", 0.6532, 0.8678, 0.8798], ["N", 0.9562, 0.9829, 0.7633], ["Al", 0.5934, 0.7503, 0.8505], ["O", 0.5269, 0.2546, 0.9179], ["Si", 0.0526, 0.9173, 0.7467], ["N", 0.039, 0.5224, 0.9572], ["N", 0.2443, 0.8059, 0.8127], ["N", 0.9333, 0.8884, 0.6688], ["N", 0.1374, 0.6371, 0.664], ["O", 0.2161, 0.358, 0.8683], ["O", 0.5597, 0.9467, 0.6155], ["Si", 0.9784, 0.4969, 0.6747], ["Si", 0.7192, 0.4271, 0.8099], ["Si", 0.3462, 0.4305, 0.9433], ["O", 0.6765, 0.1921, 0.8827], ["Si", 0.3141, 0.1626, 0.7652], ["O", 0.8374, 0.5296, 0.6682], ["Si", 0.3042, 0.4878, 0.6294], ["N", 0.6936, 0.4205, 0.7209], ["Si", 0.828, 0.802, 0.7659], ["Si", 0.2064, 0.8609, 0.8419], ["N", 0.3778, 0.8005, 0.7704], ["N", 0.6679, 0.642, 0.6995], ["N", 0.5796, 0.734, 0.9262], ["O", 0.6701, 0.7206, 0.7536], ["N", 0.2944, 0.041, 0.8469], ["Al", 0.1695, 0.0619, 0.8239], ["Si", 0.8036, 0.2279, 0.7817], ["Si", 0.2466, 0.7745, 0.6861], ["O", 0.8034, 0.845, 0.8438], ["N", 0.2315, 0.7133, 0.7192], ["O", 0.0249, 0.1604, 0.6531], ["O", 0.2213, 0.8291, 0.6187], ["O", 0.5462, 0.7095, 0.9773], ["O", 0.0756, 0.1411, 0.9235], ["Si", 0.4455, 0.3889, 0.641], ["Si", 0.6092, 0.2505, 0.7327], ["N", 0.221, 0.5095, 0.7474], ["O", 0.9386, 0.1754, 0.8647], ["O", 0.5549, 0.1244, 0.7094], ["Si", 0.3377, 0.725, 0.8036], ["Al", 0.7384, 0.0758, 0.8796], ["N", 0.0732, 0.6098, 0.9095], ["O", 0.1995, 0.1065, 0.674], ["O", 0.7201, 0.0387, 0.8407], ["N", 0.5938, 0.4345, 0.6597], ["Si", 0.9984, 0.2744, 0.6343], ["O", 0.3158, 0.7711, 0.9376], ["O", 0.3265, 0.5646, 0.9493], ["O", 0.9101, 0.1842, 0.9614], ["O", 0.0271, 0.5618, 0.6141], ["N", 0.1438, 0.3697, 0.6156], ["O", 0.0745, 0.4767, 0.8646], ["O", 0.3757, 0.2335, 0.6224], ["Si", 0.4402, 0.1495, 0.8245], ["Si", 0.605, 0.9824, 0.8147], ["Si", 0.0406, 0.1502, 0.7795], ["O", 0.4794, 0.7159, 0.7238], ["Si", 0.6708, 0.3127, 0.9002], ["O", 0.6647, 0.1249, 0.6612], ["N", 0.5052, 0.7989, 0.8212], ["Si", 0.1026, 0.4652, 0.777], ["O", 0.2039, 0.7643, 0.8669], ["Si", 0.6807, 0.4959, 0.6916], ["O", 0.7825, 0.6183, 0.6187], ["Si", 0.5668, 0.6334, 0.7278], ["N", 0.5616, 0.3287, 0.8294], ["O", 0.7306, 0.4876, 0.7792], ["N", 0.0392, 0.1067, 0.8142], ["N", 0.7107, 0.3413, 0.6208], ["N", 0.5074, 0.4665, 0.9596], ["Al", 0.851, 0.546, 0.7515], ["O", 0.1267, 0.0061, 0.6254], ["O", 0.1797, 0.3079, 0.7102], ["O", 0.0345, 0.9979, 0.9648], ["N", 0.8724, 0.9447, 0.6136], ["N", 0.5061, 0.0566, 0.8085], ["Si", 0.1643, 0.1441, 0.9501], ["O", 0.4606, 0.2165, 0.7489], ["Si", 0.3495, 0.7072, 0.7414], ["N", 0.7908, 0.7097, 0.9642], ["O", 0.4386, 0.4716, 0.7345], ["N", 0.004, 0.3243, 0.911], ["Si", 0.3977, 0.6878, 0.9248], ["N", 0.7895, 0.0414, 0.9142], ["Si", 0.6152, 0.4719, 0.8534], ["N", 0.3224, 0.6554, 0.6235], ["Al", 0.3392, 0.9409, 0.7862], ["O", 0.2194, 0.9825, 0.7571], ["Al", 0.2853, 0.0815, 0.6439], ["O", 0.6054, 0.2762, 0.967], ["O", 0.8217, 0.7658, 0.7977], ["Si", 0.7649, 0.2475, 0.6394], ["N", 0.0848, 0.7986, 0.955], ["N", 0.3174, 0.4028, 0.6587], ["Al", 0.7311, 0.9747, 0.6272], ["Si", 0.7349, 0.8669, 0.9101], ["N", 0.2143, 0.243, 0.762], ["N", 0.9283, 0.7456, 0.7483], ["Si", 0.2655, 0.3814, 0.7377], ["N", 0.5165, 0.5542, 0.8601], ["N", 0.8696, 0.8378, 0.9158], ["Al", 0.1817, 0.257, 0.6772], ["N", 0.9284, 0.3514, 0.6546], ["N", 0.3247, 0.1656, 0.9581], ["Si", 0.9376, 0.166, 0.9288], ["Si", 0.6206, 0.6582, 0.9537], ["Al", 0.4766, 0.8152, 0.6439], ["O", 0.1694, 0.8685, 0.6838], ["Si", 0.4935, 0.2899, 0.9481], ["Si", 0.1738, 0.6212, 0.8822], ["N", 0.6461, 0.8375, 0.6529], ["N", 0.9711, 0.4668, 0.7076], ["Si", 0.1363, 0.6882, 0.9408], ["N", 0.0128, 0.5368, 0.7618], ["Si", 0.0848, 0.9489, 0.6867], ["Si", 0.0606, 0.3303, 0.8769], ["O", 0.6645, 0.4307, 0.8815], ["O", 0.222, 0.5516, 0.8014], ["Si", 0.9847, 0.988, 0.6395]]}, "structure_after_r2scan": {"lattice_angstrom": [[9.567, 5.524, 0.0], [-9.567, 5.524, 0.0], [0.0, 0.0, 48.392]], "sites_fractional": [["Ga", 0.0061, 0.5104, 0.5782], ["Ga", 0.1738, 0.8397, 0.5818], ["Ga", 0.9894, 0.9973, 0.581], ["Ga", 0.1631, 0.3384, 0.5781], ["Ga", 0.336, 0.6678, 0.5804], ["Ga", 0.3401, 0.1821, 0.582], ["Ga", 0.5002, 0.5065, 0.5794], ["Ga", 0.6738, 0.8381, 0.5735], ["Ga", 0.5075, 0.9957, 0.5816], ["Ga", 0.675, 0.3366, 0.582], ["Ga", 0.8332, 0.6648, 0.582], ["Ga", 0.835, 0.1729, 0.5781], ["N", 0.1764, 0.6766, 0.5656], ["N", 0.3426, 0.0109, 0.5699], ["N", 0.1653, 0.1672, 0.5684], ["N", 0.3321, 0.5028, 0.5651], ["N", 0.5004, 0.83, 0.5655], ["N", 0.5081, 0.3407, 0.5677], ["N", 0.6714, 0.6698, 0.5663], ["N", 0.833, 0.0085, 0.5632], ["N", 0.6645, 0.167, 0.5672], ["N", 0.835, 0.5028, 0.5663], ["N", 0.0021, 0.8337, 0.5688], ["N", 0.9974, 0.339, 0.565], ["Ga", 0.1684, 0.6681, 0.526], ["Ga", 0.3348, 0.0018, 0.5277], ["Ga", 0.1666, 0.1664, 0.5271], ["Ga", 0.3331, 0.501, 0.5257], ["Ga", 0.4982, 0.8324, 0.5254], ["Ga", 0.5016, 0.334, 0.527], ["Ga", 0.6676, 0.6656, 0.5257], ["Ga", 0.8345, 0.0022, 0.5242], ["Ga", 0.666, 0.167, 0.5267], ["Ga", 0.8331, 0.5001, 0.5265], ["Ga", 0.0002, 0.8325, 0.5275], ["Ga", 0.9995, 0.3343, 0.5254], ["N", 0.0, 0.5, 0.5129], ["N", 0.1667, 0.8333, 0.5129], ["N", 0.0, 0.0, 0.5129], ["N", 0.1667, 0.3333, 0.5129], ["N", 0.3333, 0.6667, 0.5129], ["N", 0.3333, 0.1667, 0.5129], ["N", 0.5, 0.5, 0.5129], ["N", 0.6667, 0.8333, 0.5129], ["N", 0.5, 0.0, 0.5129], ["N", 0.6667, 0.3333, 0.5129], ["N", 0.8333, 0.6667, 0.5129], ["N", 0.8333, 0.1667, 0.5129], ["Ga", 0.0, 0.5, 0.4725], ["Ga", 0.1667, 0.8333, 0.4725], ["Ga", 0.0, 0.0, 0.4725], ["Ga", 0.1667, 0.3333, 0.4725], ["Ga", 0.3333, 0.6667, 0.4725], ["Ga", 0.3333, 0.1667, 0.4725], ["Ga", 0.5, 0.5, 0.4725], ["Ga", 0.6667, 0.8333, 0.4725], ["Ga", 0.5, 0.0, 0.4725], ["Ga", 0.6667, 0.3333, 0.4725], ["Ga", 0.8333, 0.6667, 0.4725], ["Ga", 0.8333, 0.1667, 0.4725], ["N", 0.1667, 0.6667, 0.4592], ["N", 0.3333, 1.0, 0.4592], ["N", 0.1667, 0.1667, 0.4592], ["N", 0.3333, 0.5, 0.4592], ["N", 0.5, 0.8333, 0.4592], ["N", 0.5, 0.3333, 0.4592], ["N", 0.6667, 0.6667, 0.4592], ["N", 0.8333, 1.0, 0.4592], ["N", 0.6667, 0.1667, 0.4592], ["N", 0.8333, 0.5, 0.4592], ["N", 0.0, 0.8333, 0.4592], ["N", 1.0, 0.3333, 0.4592], ["Ga", 0.1667, 0.6667, 0.4188], ["Ga", 0.3333, 1.0, 0.4188], ["Ga", 0.1667, 0.1667, 0.4188], ["Ga", 0.3333, 0.5, 0.4188], ["Ga", 0.5, 0.8333, 0.4188], ["Ga", 0.5, 0.3333, 0.4188], ["Ga", 0.6667, 0.6667, 0.4188], ["Ga", 0.8333, 1.0, 0.4188], ["Ga", 0.6667, 0.1667, 0.4188], ["Ga", 0.8333, 0.5, 0.4188], ["Ga", 0.0, 0.8333, 0.4188], ["Ga", 1.0, 0.3333, 0.4188], ["N", 0.0, 0.5, 0.4056], ["N", 0.1667, 0.8333, 0.4056], ["N", 0.0, 0.0, 0.4056], ["N", 0.1667, 0.3333, 0.4056], ["N", 0.3333, 0.6667, 0.4056], ["N", 0.3333, 0.1667, 0.4056], ["N", 0.5, 0.5, 0.4056], ["N", 0.6667, 0.8333, 0.4056], ["N", 0.5, 0.0, 0.4056], ["N", 0.6667, 0.3333, 0.4056], ["N", 0.8333, 0.6667, 0.4056], ["N", 0.8333, 0.1667, 0.4056], ["Ga", 0.0, 0.5, 0.3651], ["Ga", 0.1667, 0.8333, 0.3651], ["Ga", 0.0, 0.0, 0.3651], ["Ga", 0.1667, 0.3333, 0.3651], ["Ga", 0.3333, 0.6667, 0.3651], ["Ga", 0.3333, 0.1667, 0.3651], ["Ga", 0.5, 0.5, 0.3651], ["Ga", 0.6667, 0.8333, 0.3651], ["Ga", 0.5, 0.0, 0.3651], ["Ga", 0.6667, 0.3333, 0.3651], ["Ga", 0.8333, 0.6667, 0.3651], ["Ga", 0.8333, 0.1667, 0.3651], ["N", 0.1667, 0.6667, 0.3519], ["N", 0.3333, 1.0, 0.3519], ["N", 0.1667, 0.1667, 0.3519], ["N", 0.3333, 0.5, 0.3519], ["N", 0.5, 0.8333, 0.3519], ["N", 0.5, 0.3333, 0.3519], ["N", 0.6667, 0.6667, 0.3519], ["N", 0.8333, 1.0, 0.3519], ["N", 0.6667, 0.1667, 0.3519], ["N", 0.8333, 0.5, 0.3519], ["N", 0.0, 0.8333, 0.3519], ["N", 1.0, 0.3333, 0.3519], ["H", 0.3333, 1.0, 0.3308], ["H", 0.1667, 0.1667, 0.3308], ["H", 0.3333, 0.5, 0.3308], ["H", 0.5, 0.8333, 0.3308], ["H", 0.6667, 0.6667, 0.3308], ["H", 0.6667, 0.1667, 0.3308], ["H", 0.8333, 0.5, 0.3308], ["H", 0.0, 0.8333, 0.3308], ["H", 1.0, 0.3333, 0.3308], ["Ga", 0.0027, 0.498, 0.9949], ["Ga", 0.1491, 0.8244, 0.994], ["Ga", 0.997, 0.9926, 0.0029], ["Ga", 0.1644, 0.3294, 0.0012], ["Ga", 0.3483, 0.6654, 0.9981], ["Ga", 0.3306, 0.1637, 0.9984], ["Ga", 0.5002, 0.4927, 0.0014], ["Ga", 0.6605, 0.82, 0.0051], ["Ga", 0.4984, 0.0022, 0.0058], ["Ga", 0.6632, 0.33, 0.0013], ["Ga", 0.8241, 0.6632, 0.0001], ["Ga", 0.8408, 0.1643, 0.9968], ["N", 0.1736, 0.6682, 0.0092], ["N", 0.3243, 0.9929, 0.0108], ["N", 0.1641, 0.1626, 0.014], ["N", 0.3319, 0.4955, 0.013], ["N", 0.4969, 0.837, 0.0152], ["N", 0.4937, 0.3245, 0.015], ["N", 0.6624, 0.6542, 0.0175], ["N", 0.8289, 0.994, 0.0127], ["N", 0.6732, 0.1643, 0.0125], ["N", 0.8349, 0.498, 0.0114], ["N", 0.9962, 0.8259, 0.014], ["N", 0.9996, 0.3329, 0.0123], ["Ga", 0.1677, 0.6675, 0.0511], ["Ga", 0.3291, 0.9985, 0.0529], ["Ga", 0.1673, 0.167, 0.0539], ["Ga", 0.3336, 0.5, 0.0535], ["Ga", 0.4983, 0.8324, 0.055], ["Ga", 0.4989, 0.3325, 0.0542], ["Ga", 0.6667, 0.664, 0.0558], ["Ga", 0.8333, 0.0006, 0.0536], ["Ga", 0.6696, 0.1678, 0.0537], ["Ga", 0.8347, 0.5008, 0.0524], ["Ga", 0.9997, 0.8313, 0.0537], ["Ga", 0.0, 0.3346, 0.0528], ["N", 0.0, 0.5, 0.0669], ["N", 0.1667, 0.8333, 0.0669], ["N", 0.0, 0.0, 0.0669], ["N", 0.1667, 0.3333, 0.0669], ["N", 0.3333, 0.6667, 0.0669], ["N", 0.3333, 0.1667, 0.0669], ["N", 0.5, 0.5, 0.0669], ["N", 0.6667, 0.8333, 0.0669], ["N", 0.5, 0.0, 0.0669], ["N", 0.6667, 0.3333, 0.0669], ["N", 0.8333, 0.6667, 0.0669], ["N", 0.8333, 0.1667, 0.0669], ["Ga", 0.0, 0.5, 0.1073], ["Ga", 0.1667, 0.8333, 0.1073], ["Ga", 0.0, 0.0, 0.1073], ["Ga", 0.1667, 0.3333, 0.1073], ["Ga", 0.3333, 0.6667, 0.1073], ["Ga", 0.3333, 0.1667, 0.1073], ["Ga", 0.5, 0.5, 0.1073], ["Ga", 0.6667, 0.8333, 0.1073], ["Ga", 0.5, 0.0, 0.1073], ["Ga", 0.6667, 0.3333, 0.1073], ["Ga", 0.8333, 0.6667, 0.1073], ["Ga", 0.8333, 0.1667, 0.1073], ["N", 0.1667, 0.6667, 0.1206], ["N", 0.3333, 1.0, 0.1206], ["N", 0.1667, 0.1667, 0.1206], ["N", 0.3333, 0.5, 0.1206], ["N", 0.5, 0.8333, 0.1206], ["N", 0.5, 0.3333, 0.1206], ["N", 0.6667, 0.6667, 0.1206], ["N", 0.8333, 1.0, 0.1206], ["N", 0.6667, 0.1667, 0.1206], ["N", 0.8333, 0.5, 0.1206], ["N", 0.0, 0.8333, 0.1206], ["N", 1.0, 0.3333, 0.1206], ["Ga", 0.1667, 0.6667, 0.161], ["Ga", 0.3333, 1.0, 0.161], ["Ga", 0.1667, 0.1667, 0.161], ["Ga", 0.3333, 0.5, 0.161], ["Ga", 0.5, 0.8333, 0.161], ["Ga", 0.5, 0.3333, 0.161], ["Ga", 0.6667, 0.6667, 0.161], ["Ga", 0.8333, 1.0, 0.161], ["Ga", 0.6667, 0.1667, 0.161], ["Ga", 0.8333, 0.5, 0.161], ["Ga", 0.0, 0.8333, 0.161], ["Ga", 1.0, 0.3333, 0.161], ["N", 0.0, 0.5, 0.1742], ["N", 0.1667, 0.8333, 0.1742], ["N", 0.0, 0.0, 0.1742], ["N", 0.1667, 0.3333, 0.1742], ["N", 0.3333, 0.6667, 0.1742], ["N", 0.3333, 0.1667, 0.1742], ["N", 0.5, 0.5, 0.1742], ["N", 0.6667, 0.8333, 0.1742], ["N", 0.5, 0.0, 0.1742], ["N", 0.6667, 0.3333, 0.1742], ["N", 0.8333, 0.6667, 0.1742], ["N", 0.8333, 0.1667, 0.1742], ["Ga", 0.0, 0.5, 0.2147], ["Ga", 0.1667, 0.8333, 0.2147], ["Ga", 0.0, 0.0, 0.2147], ["Ga", 0.1667, 0.3333, 0.2147], ["Ga", 0.3333, 0.6667, 0.2147], ["Ga", 0.3333, 0.1667, 0.2147], ["Ga", 0.5, 0.5, 0.2147], ["Ga", 0.6667, 0.8333, 0.2147], ["Ga", 0.5, 0.0, 0.2147], ["Ga", 0.6667, 0.3333, 0.2147], ["Ga", 0.8333, 0.6667, 0.2147], ["Ga", 0.8333, 0.1667, 0.2147], ["N", 0.1667, 0.6667, 0.2279], ["N", 0.3333, 1.0, 0.2279], ["N", 0.1667, 0.1667, 0.2279], ["N", 0.3333, 0.5, 0.2279], ["N", 0.5, 0.8333, 0.2279], ["N", 0.5, 0.3333, 0.2279], ["N", 0.6667, 0.6667, 0.2279], ["N", 0.8333, 1.0, 0.2279], ["N", 0.6667, 0.1667, 0.2279], ["N", 0.8333, 0.5, 0.2279], ["N", 0.0, 0.8333, 0.2279], ["N", 1.0, 0.3333, 0.2279], ["H", 0.3333, 1.0, 0.249], ["H", 0.1667, 0.1667, 0.249], ["H", 0.3333, 0.5, 0.249], ["H", 0.5, 0.8333, 0.249], ["H", 0.6667, 0.6667, 0.249], ["H", 0.6667, 0.1667, 0.249], ["H", 0.8333, 0.5, 0.249], ["H", 0.0, 0.8333, 0.249], ["H", 1.0, 0.3333, 0.249], ["N", 0.4602, 0.5085, 0.6163], ["Si", 0.516, 0.0582, 0.6785], ["Al", 0.8846, 0.0436, 0.837], ["N", 0.7627, 0.5684, 0.8339], ["Al", 0.7452, 0.7877, 0.6744], ["O", 0.73, 0.0588, 0.7908], ["N", 0.3682, 0.405, 0.9124], ["O", 0.0364, 0.8438, 0.835], ["N", 0.3099, 0.1087, 0.7974], ["O", 0.7942, 0.3857, 0.9206], ["O", 0.061, 0.9962, 0.716], ["N", 0.9819, 0.2794, 0.7786], ["N", 0.3211, 0.618, 0.8925], ["Si", 0.0914, 0.5519, 0.7305], ["Si", 0.3595, 0.479, 0.8828], ["N", 0.839, 0.1721, 0.6183], ["Si", 0.9314, 0.8188, 0.9446], ["O", 0.4339, 0.1141, 0.6604], ["Si", 0.1735, 0.676, 0.63], ["Si", 0.9603, 0.4439, 0.9247], ["Si", 0.7421, 0.4898, 0.6388], ["O", 0.1993, 0.3083, 0.9628], ["Si", 0.86, 0.7468, 0.8289], ["O", 0.7889, 0.3274, 0.8062], ["O", 0.7125, 0.2327, 0.7547], ["N", 0.4163, 0.877, 0.6745], ["O", 0.6461, 0.8622, 0.8798], ["N", 0.9519, 0.9846, 0.7633], ["Al", 0.5886, 0.7463, 0.8502], ["O", 0.5192, 0.2503, 0.9178], ["Si", 0.0468, 0.922, 0.7454], ["N", 0.029, 0.5191, 0.9569], ["N", 0.2407, 0.8037, 0.8134], ["N", 0.9379, 0.8871, 0.6677], ["N", 0.1406, 0.6434, 0.6643], ["O", 0.2102, 0.355, 0.8689], ["O", 0.5645, 0.9482, 0.6155], ["Si", 0.9822, 0.5007, 0.6749], ["Si", 0.7127, 0.4254, 0.8096], ["Si", 0.3404, 0.4307, 0.9438], ["O", 0.6649, 0.1833, 0.8826], ["Si", 0.3089, 0.1587, 0.7645], ["O", 0.8423, 0.5325, 0.6681], ["Si", 0.3068, 0.4912, 0.6296], ["N", 0.6939, 0.4215, 0.7211], ["Si", 0.8278, 0.8039, 0.7662], ["Si", 0.2033, 0.8593, 0.8425], ["N", 0.3741, 0.7997, 0.771], ["N", 0.6687, 0.6451, 0.7002], ["N", 0.5712, 0.7341, 0.9266], ["O", 0.6676, 0.7214, 0.7549], ["N", 0.2901, 0.0393, 0.8468], ["Al", 0.161, 0.051, 0.8235], ["Si", 0.7996, 0.2266, 0.7821], ["Si", 0.2489, 0.7775, 0.6871], ["O", 0.7966, 0.8413, 0.8434], ["N", 0.2325, 0.7117, 0.7195], ["O", 0.0293, 0.1629, 0.6531], ["O", 0.2257, 0.8339, 0.6184], ["O", 0.541, 0.7092, 0.9777], ["O", 0.0691, 0.1386, 0.9234], ["Si", 0.4498, 0.3952, 0.6413], ["Si", 0.6076, 0.2522, 0.7333], ["N", 0.2189, 0.5093, 0.7482], ["O", 0.9338, 0.172, 0.8649], ["O", 0.5529, 0.1279, 0.7093], ["Si", 0.3337, 0.7234, 0.8041], ["Al", 0.7316, 0.0709, 0.8793], ["N", 0.0639, 0.6055, 0.9093], ["O", 0.2043, 0.1096, 0.6742], ["O", 0.7164, 0.0359, 0.841], ["N", 0.5975, 0.4394, 0.66], ["Si", 0.0021, 0.2772, 0.6346], ["O", 0.3054, 0.7664, 0.9378], ["O", 0.3215, 0.565, 0.9506], ["O", 0.9042, 0.18, 0.9614], ["O", 0.0316, 0.568, 0.6142], ["N", 0.1464, 0.3739, 0.6155], ["O", 0.0671, 0.4727, 0.8646], ["O", 0.3806, 0.2402, 0.6223], ["Si", 0.4344, 0.1458, 0.8243], ["Si", 0.6014, 0.9799, 0.8149], ["Si", 0.0375, 0.1506, 0.7801], ["O", 0.4785, 0.7165, 0.7245], ["Si", 0.6613, 0.3062, 0.8995], ["O", 0.6691, 0.128, 0.6617], ["N", 0.5016, 0.7964, 0.8214], ["Si", 0.0987, 0.4652, 0.7776], ["O", 0.2003, 0.7623, 0.8675], ["Si", 0.6805, 0.4987, 0.6925], ["O", 0.7849, 0.6199, 0.6187], ["Si", 0.5665, 0.6351, 0.7289], ["N", 0.5533, 0.3271, 0.8284], ["O", 0.7269, 0.4873, 0.7789], ["N", 0.036, 0.1041, 0.8144], ["N", 0.7148, 0.3443, 0.6212], ["N", 0.5026, 0.4667, 0.9599], ["Al", 0.8513, 0.5505, 0.7521], ["O", 0.1329, 0.0125, 0.6249], ["O", 0.186, 0.3124, 0.7107], ["O", 0.0313, 0.998, 0.9648], ["N", 0.8752, 0.9476, 0.6134], ["N", 0.5038, 0.0547, 0.8092], ["Si", 0.1592, 0.144, 0.9497], ["O", 0.4588, 0.218, 0.749], ["Si", 0.3485, 0.707, 0.7422], ["N", 0.785, 0.7129, 0.9649], ["O", 0.4396, 0.4735, 0.7358], ["N", 0.997, 0.3211, 0.911], ["Si", 0.3892, 0.6852, 0.9249], ["N", 0.7822, 0.0376, 0.9142], ["Si", 0.6063, 0.4678, 0.8529], ["N", 0.3251, 0.6591, 0.6236], ["Al", 0.3385, 0.9408, 0.7872], ["O", 0.214, 0.986, 0.754], ["Al", 0.29, 0.0893, 0.6439], ["O", 0.6007, 0.2777, 0.9668], ["O", 0.8282, 0.7655, 0.7976], ["Si", 0.769, 0.2505, 0.64], ["N", 0.0758, 0.7946, 0.9549], ["N", 0.3192, 0.4057, 0.6586], ["Al", 0.7356, 0.9779, 0.6281], ["Si", 0.7274, 0.8636, 0.9099], ["N", 0.2126, 0.2439, 0.7627], ["N", 0.9258, 0.7489, 0.7474], ["Si", 0.2663, 0.383, 0.7389], ["N", 0.5094, 0.5513, 0.8604], ["N", 0.8599, 0.8318, 0.9158], ["Al", 0.1853, 0.2601, 0.6779], ["N", 0.9336, 0.3557, 0.6545], ["N", 0.32, 0.1669, 0.9581], ["Si", 0.93, 0.1624, 0.9285], ["Si", 0.615, 0.6588, 0.9535], ["Al", 0.4805, 0.8181, 0.6447], ["O", 0.1734, 0.8735, 0.6865], ["Si", 0.4884, 0.2901, 0.9477], ["Si", 0.1661, 0.6171, 0.8821], ["N", 0.6502, 0.8404, 0.6534], ["N", 0.9733, 0.4668, 0.7075], ["Si", 0.1265, 0.6843, 0.9403], ["N", 0.0103, 0.537, 0.7618], ["Si", 0.0865, 0.9519, 0.6868], ["Si", 0.0545, 0.3269, 0.877], ["O", 0.6542, 0.4231, 0.8808], ["O", 0.2177, 0.5503, 0.8021], ["Si", 0.9891, 0.9893, 0.6391]]}, "definitions": "The barrier for holes is the channel's valence edge less the insulator's, and that for electrons is the insulator's conduction edge less the channel's. By our own rule, the glass's valence edge passes over one filled level for every 20 anions, which in oxides usually puts it 0.2 to 0.7 eV under the highest, and with nitrogen can put it further. Its conduction edge passes over up to as many empty levels that are spread over fewer than ten atoms.", "run_times": ["r²SCAN and HSE06 on the channel's crystal (4 atoms): 11 s on 16 vCPUs (Intel Xeon).", "melt, quench and vibrations of the glass with PET-MAD, 6 runs (126 atoms): 1,090 to 1,171 s each on 4 vCPUs (Intel Xeon).", "r²SCAN relaxation of the glass in the DFT code, 5 runs (126 atoms): 115 to 308 s each on 16 vCPUs (AMD EPYC, Intel Xeon).", "levels of the glass in the DFT code, once with HSE06 and twice with dielectric-dependent PBE0, 5 runs (126 atoms): 149 to 231 s each on 16 vCPUs (AMD EPYC).", "r²SCAN relaxation of the glass in the DFT code, with no result: 765 s on 16 vCPUs (Intel Xeon).", "melt and quench of the insulator on the channel with PET-MAD, 10 runs (314 atoms): 1,015 to 2,697 s each on 16 vCPUs (AMD EPYC, Intel Xeon).", "r²SCAN relaxation of the stack in the DFT code, 10 runs (404 atoms): 300 to 1,037 s each on 16 vCPUs (AMD EPYC, Intel Xeon)."]}